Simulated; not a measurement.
{"formula": "C12H12CuN10O6", "space_group": "P-1", "property": "Bader charges", "method": {"name": "r²SCAN+rVV10, with Bader's analysis of the density", "program": "our DFT code", "known_error": "In our tests on over 100 crystals, our DFT code's and VASP's mean charges of an element differed by 0.01 e in the median, and by about 0.3 e at most, in perchlorates, where our DFT code's match a calculation with all the electrons."}, "notes": ["Sites are numbered by element in the order of the structure's list, and are given only where an element's atoms differ by 0.05 e or more.", "A Bader charge is not an oxidation state: in a salt it's usually smaller, and in an alloy it also counts how the atoms share the space.", "Our own script averages the atoms' charges, and gives any maximum of the density on a bond between two like atoms of a non-metal or metalloid to those atoms.", "The remaining notes are on the crystal's structure and ground state.", "Without a U, the gap in r²SCAN+rVV10 of a compound with moments on an open d shell can be several times too narrow.", "r²SCAN+rVV10 can choose the wrong magnetic order, or give one to a crystal that really has none."], "caution": "The crystal's structure or ground state is in some doubt; see the notes after the results.", "values": {"mean_charges_e": {"Cu": 1.18, "C": 0.23, "O": -0.56, "N": -0.18, "H": 0.1}, "charges_of_unlike_sites_e": {"C1": -0.02, "C2": 0.01, "C3": 0.55, "C4": 0.51, "C5": 0.01, "C6": 0.34, "O1": -0.52, "O2": -0.61, "O3": -0.54, "N1": -1.33, "N2": -0.4, "N3": -0.16, "N4": 0.09, "N5": 0.88}, "mean_basin_volumes_Å3": {"Cu": 9.9, "C": 9.7, "O": 15.0, "N": 11.2, "H": 5.7}}, "structure": {"cell": {"a": 7.113, "b": 7.863, "c": 7.891, "alpha": 85.44, "beta": 68.88, "gamma": 76.95}, "sites": [["Cu", "1a", 0, 0, 0], ["C", "2i", 0.0535, 0.2553, 0.4967], ["C", "2i", 0.1138, 0.6817, 0.5581], ["C", "2i", 0.1254, 0.7581, 0.7055], ["C", "2i", 0.1891, 0.0515, 0.2527], ["C", "2i", 0.2079, 0.1189, 0.401], ["C", "2i", 0.3128, 0.6991, 0.758], ["O", "2i", 0.1456, 0.3515, 0.8815], ["O", "2i", 0.2573, 0.0727, 0.8184], ["O", "2i", 0.4522, 0.2545, 0.6869], ["N", "2i", 0.0249, 0.1106, 0.2023], ["N", "2i", 0.2683, 0.7384, 0.9502], ["N", "2i", 0.2759, 0.612, 0.0508], ["N", "2i", 0.2804, 0.5078, 0.1577], ["N", "2i", 0.2841, 0.2313, 0.7969], ["H", "2i", 0.0621, 0.3143, 0.6124], ["H", "2i", 0.2371, 0.5755, 0.4867], ["H", "2i", 0.3063, 0.9464, 0.1719], ["H", "2i", 0.3404, 0.0627, 0.4392], ["H", "2i", 0.374, 0.5602, 0.7296], ["H", "2i", 0.4298, 0.7709, 0.6769]], "relaxed_in": "r²SCAN+rVV10", "starting_structure": "a measured one from the Crystallography Open Database"}, "ground_state": {"method": "r²SCAN+rVV10", "program": "our DFT code", "energy_above_hull_meV_per_atom": 492, "magnetic_order": "ferromagnetic", "kind_of_order_is_decided_in_this_method": false}, "notes_on_the_results": {"notes": ["The remaining notes are on the crystal's structure and ground state.", "Its volume ends 5% smaller than in the measured structure from which it began. The calculation leaves out thermal and zero-point expansion.", "The magnetic order is undecided, since the lowest states are too close to rank with confidence. The spins lie 7.1 Å or more apart and hardly couple, so they would be paramagnetic at all but the lowest temperatures."]}, "run_times": {"this_property": ["Our DFT code, r²SCAN+rVV10 single point with Bader charges (41 atoms, 120 k-points, spin-polarised): 75 s on 16 vCPUs (AMD EPYC)."]}}